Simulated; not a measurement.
{"formula": "RhPd2Ag", "space_group": "R-3m", "property": "Bader charges", "method": {"name": "r²SCAN, with Bader's analysis of the density", "program": "our DFT code", "known_error": "In our tests on over 100 crystals, our DFT code's and VASP's mean charges of an element differed by 0.01 e in the median, and by about 0.3 e at most, in perchlorates, where our DFT code's match a calculation with all the electrons."}, "notes": ["A Bader charge is not an oxidation state: in a salt it's usually smaller, and in an alloy it also counts how the atoms share the space.", "Our own script averages the atoms' charges, and gives any maximum of the density on a bond between two like atoms of a non-metal or metalloid to those atoms.", "Electrons between the atoms, as in an electride, count as an atom's unless the density has a maximum there.", "The remaining notes are on the crystal's structure and ground state.", "r²SCAN can give a metal moments that are too large, or that the real one lacks, and can choose the wrong order."], "caution": "The crystal's structure or ground state is in some doubt; see the notes after the results.", "values": {"mean_charges_e": {"Rh": 0.08, "Pd": -0.08, "Ag": 0.09}, "mean_basin_volumes_Å3": {"Rh": 14.8, "Pd": 15.4, "Ag": 15.4}}, "structure": {"cell": {"a": 2.777, "c": 27.367}, "sites": [["Rh", "3a", 0, 0, 0], ["Pd", "6c", 0, 0, 0.2526], ["Ag", "3b", 0, 0, 0.5]], "relaxed_in": "r²SCAN", "starting_structure": "a calculated one from the Alexandria database"}, "ground_state": {"method": "r²SCAN", "program": "our DFT code", "energy_above_hull_meV_per_atom": 78, "magnetic_order": "ferromagnetic"}, "notes_on_the_results": {"notes": ["The remaining notes are on the crystal's structure and ground state.", "The ground state leaves out spin–orbit coupling, which is strong on Rh, and can change or remove the moments, and with them the order and any gap."]}, "run_times": {"this_property": ["Our DFT code, r²SCAN single point with Bader charges (4 atoms, 3,456 k-points, spin-polarised): 99 s on 4 vCPUs (Intel Xeon)."]}}